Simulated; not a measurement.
{"formula": "Co2Ru2Ir5", "space_group": "P-1", "property": "orbital make-up of the electronic states", "method": {"name": "r²SCAN, with Löwdin's projections of the states", "program": "our DFT code", "known_error": "In our tests on 61 crystals, our DFT code and VASP agreed within 0.05 eV on a centre and 1 point on a share nine times in ten, but another choice of orbitals often changes a share by 10 to 60% of itself, and typically moves a centre by 0.1 eV, or by 0.3 for an early metal's d and 0.7 for a metal's p."}, "notes": ["Our DFT code projects the states on free atoms' orbitals, made orthogonal by Löwdin's method, and our own script averages over energy, so counts and shares are approximate.", "A shell's centre is the mean energy of the middle 80% of its filled states, over all its element's atoms, and its marks are the means around their 10% and 90% points. Its count includes its share of the bonds, so a formally empty shell has one too.", "Energies are from the Fermi level, and states are counted down to −12 eV. A shell may have gaps between its marks, so its centre is a mean and needn't be a level. Weight in a distant band can pull a mark far out, and the centre too.", "Densities of states are of both spins, and are converged to about 5%, except beside narrow peaks and in dips. Those at the Fermi level are averaged over about 0.1 eV, so beside a steep edge they take in its tail.", "The rest of the states lies in shells that aren't named, such as most elements' outer s, or in no orbital, as between the atoms. Most metals' empty p shells aren't projected on, so their neighbours' counts and shares take in part of that weight.", "These states are calculated without spin–orbit coupling, which would split Ir 5d.", "The remaining notes are on the crystal's structure and ground state.", "r²SCAN puts the magnetic metals Cr, Fe and Co too low in energy beside many of their compounds, so one that has been made can seem unstable, most of all where that element is among its competing phases.", "r²SCAN can give a metal moments that are too large, or that the real one lacks, and can choose the wrong order."], "structure": {"cell": {"a": 4.608, "b": 4.607, "c": 7.055, "alpha": 71.17, "beta": 71.26, "gamma": 60.05}, "sites": [["Co", "2i", 0.2182, 0.5561, 0.3341], ["Ru", "2i", 0.3349, 0.3345, 0.0018], ["Ir", "1a", 0, 0, 0], ["Ir", "2i", 0.1094, 0.7739, 0.6684], ["Ir", "2i", 0.4433, 0.1121, 0.6672]], "relaxed_in": "r²SCAN", "starting_structure": "a calculated one from the Alexandria database"}, "values": {"filled_shells": {"Co 3d": {"electrons_per_atom": 7.7, "centre_eV": -2.54, "lower_mark_eV": -5.0, "upper_mark_eV": -0.6}, "Ru 4d": {"electrons_per_atom": 7.2, "centre_eV": -3.27, "lower_mark_eV": -6.3, "upper_mark_eV": -0.7}, "Ir 5d": {"electrons_per_atom": 7.8, "centre_eV": -3.9, "lower_mark_eV": -6.5, "upper_mark_eV": -0.9}}, "states_at_the_fermi_level_per_eV_per_atom": 1.06, "mean_states_per_eV_per_atom_in_ranges_from_the_fermi_level": {"−1.5 to 0 eV": 1.11, "−0.3 to 0 eV": 1.01, "0 to 0.3 eV": 1.05, "0 to 1.5 eV": 1.11}, "shares_at_the_fermi_level_percent": {"Ir 5d": 45, "Co 3d": 25, "Ru 4d": 24, "the rest": 5}, "states_at_the_fermi_level_per_eV_per_atom_of_its_element": {"Co 3d": 1.2, "Ru 4d": 1.15, "Ir 5d": 0.86}}, "ground_state": {"method": "r²SCAN", "program": "our DFT code", "energy_above_hull_meV_per_atom": 79, "magnetic_order": "antiferromagnetic"}, "notes_on_the_results": {"notes": ["Within 1.5 eV of the Fermi level the density of states, per eV and atom and averaged over about 0.1 eV, is highest (1.30) at +1.15 eV. Within 1.5 eV of the Fermi level it is lowest (0.86) at the upper end of that range."]}, "run_times": {"this_property": ["Our DFT code, r²SCAN single point with density of states (18 atoms, 243 k-points, 1,445-point k-mesh for the density of states, spin-polarised): 7.7 min on 16 vCPUs (Intel Xeon)."]}}